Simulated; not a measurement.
{"material": "amorphous Ge₁₄Se₈₆", "family": "selector and phase-change alloys", "design": {"base": "Se", "second": "Ge", "second_percent": 14, "third": null, "third_percent": 0, "fourth": null, "fourth_percent": 0}, "nominal_atomic_percent": {"Ge": 14.0, "Se": 86.0}, "method": "One cell of this glass, which learned potentials quenched from the melt and DFT then relaxed. One cell's values scatter about the glass's. The melts were cooled under a load, which was chosen to bring six trial glasses near their measured densities. So fast a quench leaves more disorder than a real glass has, and the composition may really crystallise or unmix. VASP then calculated the cells in r²SCAN+rVV10 at one k-point, without spin. A cell counts as relaxed if no force is over 0.15 eV/Å. A learned potential proposes how the ions follow a strain or a field, and directions in which it slides are pinned. That can leave one cell's modulus a fifth too high. The moduli are Voigt's averages, an upper bound. Neighbours are counted within 0.4 Å of the sum of their covalent radii but not across four-membered rings, and their means are over the atoms. The mean bond length averages each kind of bond's median. The formation energy is from the elements' crystals and molecules, whose runs had their own cutoff and k-meshes, with no correction. The electrons' responses are plain r²SCAN's. The spectrum is of independent electrons on a finer mesh, with the empty bands raised by HSE06's shift. Tauc's line is fitted where α is 100,000 to 400,000 per cm. The index is at 1550 nm, from that spectrum alone. The index leaves out the defects' absorption, below the Tauc gap or under 0.25 eV in r²SCAN. A nearly gapless cell's index can be a fifth from the others'.", "check_against_measurements": {"summary": "Against measurements on chalcogenide films and glasses, this method's mean error, and its root-mean-square error in a change, were: density 3% low and 4% (32 cases, and 1 with no value); Young's modulus 14% low and 20% (32 cases); index 7% high and 11% (18 cases); dielectric constant κ 4% high and 24% (8 cases, and 2 with no value); Tauc gap 22% low and 29% (27 cases). Over amorphous materials of all sorts, they were 1% high and 2% for 50 bond lengths, and 1% high and 13% for 53 coordination numbers. Between like materials the Tauc gap did no better than predicting no change. There were too few cases to judge dielectric constant κ. No formation energy or thermal conductivity was compared.", "properties": {"density": {"bar": "met", "least_change_taken_as_resolved": "10%"}, "Young's modulus": {"bar": "missed, with an error in a change of 20%, against a bar of 13% and 44% for predicting no change", "least_change_taken_as_resolved": "22%"}, "refractive index": {"bar": "missed, with an error in a change of 11%, against a bar of 3.5% and 22% for predicting no change", "least_change_taken_as_resolved": "13%"}, "mean bond length": {"bar": "missed, with an error in a change of 2.7% among films, against a bar of 2% and 22% for predicting no change", "least_change_taken_as_resolved": "4%"}, "mean coordination number": {"bar": "missed, with an error in a change of 13% (15% among films), against a bar of 10% and 69% for predicting no change", "least_change_taken_as_resolved": "17%"}}, "failed": {"Tauc gap, between like materials": "an error in a change of 29%, against a bar of 9% and 24% for predicting no change"}}, "atoms_in_the_cell": {"Ge": 14, "Se": 86}, "density_g_per_cm3": 4.187, "youngs_modulus_gpa": 13.5, "mean_coordination": 2.28, "mean_bond_length_angstrom": 2.371, "formation_energy_ev_per_atom": -0.04, "static_dielectric_constant": 7.975, "refractive_index": 2.538, "tauc_gap_ev": 1.586, "bulk_modulus_gpa": 11.063, "shear_modulus_gpa": 5.206, "electronic_dielectric_constant": 6.455, "hse06_gap_between_levels_at_gamma_ev": 1.911, "failures": [], "structure_from_the_learned_potential": {"cubic_cell_side_angstrom": 14.632, "positions_angstrom": {"Ge": [[8.6, 4.444, 14.418], [9.378, 12.376, 11.439], [1.274, 4.598, 12.911], [12.811, 0.135, 0.93], [10.721, 2.301, 0.61], [1.183, 13.8, 2.749], [2.199, 13.573, 8.656], [8.917, 8.333, 4.465], [12.753, 6.763, 8.14], [13.505, 5.199, 11.096], [9.472, 0.878, 9.614], [7.292, 11.242, 3.542], [1.385, 1.844, 6.809], [6.901, 13.5, 8.714]], "Se": [[7.831, 11.388, 5.904], [13.735, 5.855, 4.705], [3.152, 8.438, 13.844], [3.416, 4.034, 12.127], [4.512, 8.364, 4.977], [13.154, 7.352, 0.095], [7.968, 5.08, 4.785], [2.328, 6.047, 1.611], [4.567, 0.626, 12.48], [1.971, 10.325, 12.904], [3.17, 0.254, 6.913], [3.223, 13.42, 11.986], [9.615, 6.247, 3.537], [5.537, 7.511, 9.111], [10.305, 3.345, 13.132], [2.315, 13.336, 0.716], [3.19, 4.581, 9.797], [13.793, 14.283, 13.464], [1.554, 4.113, 0.61], [8.54, 5.802, 6.93], [11.764, 9.836, 6.339], [3.025, 7.362, 6.5], [2.236, 12.585, 4.497], [13.486, 13.269, 2.647], [14.516, 1.41, 8.597], [10.498, 10.101, 4.334], [5.246, 2.256, 4.473], [2.526, 4.599, 4.603], [10.799, 7.132, 9.46], [7.26, 8.967, 2.898], [6.63, 9.055, 12.54], [0.912, 11.743, 7.88], [8.816, 6.793, 0.059], [5.291, 5.105, 9.076], [5.296, 14.245, 2.942], [14.096, 3.203, 12.204], [10.886, 2.615, 8.797], [6.242, 14.127, 13.789], [12.927, 2.448, 1.47], [7.945, 11.805, 0.335], [4.535, 8.063, 11.999], [14.122, 12.577, 6.17], [4.87, 4.649, 4.435], [9.016, 3.353, 1.862], [6.538, 0.64, 1.128], [13.918, 4.836, 8.821], [11.189, 5.754, 11.357], [1.258, 0.422, 14.132], [1.413, 10.399, 4.15], [13.049, 9.437, 13.661], [1.301, 0.459, 10.247], [8.823, 1.03, 4.499], [11.829, 6.211, 6.034], [7.998, 8.1, 6.666], [13.723, 9.269, 10.513], [10.589, 14.419, 11.421], [12.621, 11.289, 10.438], [8.265, 7.406, 12.462], [7.069, 12.369, 10.841], [6.427, 3.855, 13.672], [11.962, 12.102, 6.904], [11.735, 1.527, 6.887], [7.451, 1.745, 10.558], [0.46, 6.682, 12.11], [5.853, 12.09, 7.078], [10.339, 10.787, 9.967], [9.033, 14.016, 7.847], [3.827, 12.366, 9.928], [10.565, 2.458, 5.063], [1.57, 1.468, 3.211], [12.174, 8.029, 2.121], [8.974, 12.448, 2.371], [3.443, 8.387, 8.556], [14.592, 1.685, 4.895], [14.167, 8.707, 8.234], [5.844, 1.011, 8.997], [5.24, 11.954, 2.588], [6.987, 1.678, 5.912], [9.615, 11.103, 13.467], [3.092, 9.082, 3.214], [4.647, 6.372, 1.052], [0.293, 10.637, 14.451], [2.211, 4.082, 6.884], [5.551, 4.219, 1.212], [13.959, 7.924, 3.625], [10.493, 14.58, 0.526]]}}, "structure_relaxed_by_dft": {"cubic_cell_side_angstrom": 14.575, "positions_angstrom": {"Ge": [[8.575, 4.47, 14.386], [9.351, 12.391, 11.346], [1.406, 4.554, 12.94], [12.749, 0.027, 0.781], [10.641, 2.223, 0.468], [1.182, 13.755, 2.658], [2.116, 13.621, 8.569], [8.75, 8.218, 4.511], [12.664, 6.852, 8.217], [13.567, 5.428, 11.233], [9.406, 0.91, 9.486], [7.241, 11.18, 3.543], [1.155, 1.9, 6.766], [6.834, 13.469, 8.618]], "Se": [[7.735, 11.284, 5.905], [13.946, 6.32, 4.912], [3.323, 8.466, 13.947], [3.411, 3.717, 12.03], [4.569, 8.287, 5.011], [13.31, 7.186, 0.033], [7.959, 4.835, 4.894], [2.348, 6.078, 1.691], [4.58, 0.609, 12.421], [2.09, 10.254, 12.894], [3.03, 0.43, 6.841], [3.234, 13.367, 11.872], [9.458, 6.121, 3.586], [5.504, 7.134, 9.22], [10.206, 3.387, 13.008], [2.379, 13.457, 0.63], [3.088, 4.14, 9.706], [13.777, 14.162, 13.264], [1.737, 4.087, 0.707], [8.569, 5.669, 6.987], [11.629, 9.74, 6.347], [2.979, 7.419, 6.553], [2.212, 12.568, 4.44], [13.459, 13.106, 2.498], [14.284, 1.408, 8.603], [10.35, 9.97, 4.345], [5.243, 2.292, 4.489], [2.482, 4.617, 4.601], [10.685, 7.001, 9.515], [7.144, 8.897, 2.899], [6.663, 8.965, 12.374], [0.884, 11.755, 7.767], [8.822, 6.819, 0.107], [5.119, 4.839, 8.839], [5.207, 14.189, 2.888], [14.014, 3.355, 12.301], [10.739, 2.664, 8.59], [6.284, 14.051, 13.707], [12.864, 2.338, 1.323], [7.909, 11.639, 0.316], [4.569, 7.858, 12.066], [14.0, 12.489, 6.033], [4.84, 4.688, 4.653], [9.006, 3.273, 1.822], [6.547, 0.583, 1.132], [13.785, 4.923, 8.963], [11.541, 6.627, 11.705], [1.212, 0.529, 13.995], [1.484, 10.342, 4.072], [13.14, 9.351, 13.672], [1.208, 0.497, 10.215], [8.789, 0.922, 4.401], [11.861, 6.227, 6.067], [7.826, 7.912, 6.707], [13.79, 9.392, 10.468], [10.562, 14.445, 11.303], [12.644, 11.39, 10.381], [8.334, 7.365, 12.413], [7.04, 12.37, 10.754], [6.362, 3.961, 13.692], [11.849, 12.036, 6.847], [11.668, 1.47, 6.759], [7.397, 1.702, 10.523], [0.829, 6.706, 12.128], [5.743, 12.083, 7.001], [10.376, 10.746, 9.982], [8.978, 13.958, 7.74], [3.784, 12.373, 9.768], [10.588, 2.331, 4.858], [1.525, 1.464, 3.207], [12.013, 7.482, 1.961], [8.914, 12.384, 2.355], [3.551, 8.329, 8.591], [14.381, 1.725, 4.786], [14.138, 8.747, 8.188], [5.8, 1.056, 8.924], [5.175, 11.874, 2.613], [6.998, 1.575, 5.868], [9.549, 11.034, 13.341], [3.2, 9.03, 3.196], [4.714, 6.419, 1.271], [0.412, 10.586, 14.449], [1.815, 4.195, 6.846], [5.568, 4.245, 1.324], [13.615, 8.167, 3.548], [10.422, 14.434, 0.387]]}}, "run_times": ["melt and quench on a learned NEP in LAMMPS, and an anneal on PET-MAD-S 1.6, 6 runs (100 atoms): 699 to 1,365 s each on 4 vCPUs (AMD EPYC, Intel Xeon).", "r²SCAN+rVV10 relaxation in VASP, 6 runs (100 atoms): 446 to 1,259 s each on 16 vCPUs (AMD EPYC, Intel Xeon).", "r²SCAN response to a field in VASP, 4 runs (100 atoms): 1,027 to 1,659 s each on 16 vCPUs (AMD EPYC, Intel Xeon).", "r²SCAN+rVV10 force constants in VASP, 4 runs (100 atoms): 539 to 782 s each on 16 vCPUs (AMD EPYC).", "r²SCAN+rVV10 elastic constants in VASP, 6 runs (100 atoms): 654 to 1,096 s each on 16 vCPUs (AMD EPYC, Intel Xeon).", "HSE06 levels in VASP, 4 runs (100 atoms): 223 to 268 s each on 16 vCPUs (AMD EPYC, Intel Xeon).", "r²SCAN optical spectrum in VASP, 4 runs (100 atoms): 418 to 895 s each on 16 vCPUs (AMD EPYC, Intel Xeon)."]}